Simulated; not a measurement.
{"formula": "Mn5CrO8", "space_group": "C2/m", "property": "phonon spectrum", "method": {"name": "harmonic phonons by finite displacements in r²SCAN+U", "program": "The DFT code for the forces and phonopy 4.13 for the interpolation, with our own scripts for the force constants and sums", "known_error": "In our tests of r²SCAN on magnetic insulators, mostly with a U, the highest optical frequency at Γ, without any longitudinal shift, was typically 1% from the measured one and at worst 35% (17 crystals), and the entropy, which lacks the spins' part, up to 22% too low (4)."}, "notes": ["The force constants are from frozen waves at 6 distinct wavevectors, on a superlattice that is at least 11 Å across.", "Its magnetic state has less symmetry than its space group, as has any distortion that comes with it, which can split modes, and where it makes two kinds of one named point, the softer is listed.", "The LO–TO splitting is from Born charges and ε∞ found by perturbation theory with PBEsol+U, on the crystal as relaxed in PBEsol+U, with a U of 2.8 eV on Cr and 3.9 eV on Mn, so the longitudinal modes and the highest frequency are less sure than the rest.", "The optical frequencies at Γ are without the shift of the longitudinal modes.", "The sums over the modes are given whether or not the crystal survives to each temperature, and leave out anharmonicity, thermal expansion and the spins' part.", "An instability between the calculated wavevectors could be missed, as could a weak one to a uniform strain.", "The Debye temperature is that of a Debye spectrum with the same mean frequency, and can lie far from the usual one, which rests on the sound waves.", "The dispersion's lines are in the reciprocal axes of the conventional cell, and run from Γ up to the wave that doubles the primitive cell. A point with * is interpolated, which is least sure for the lowest branches, and can make a real mode imaginary. At ζ = 0 the longitudinal modes have their shift for that direction.", "Wavevectors q are in the reciprocal axes of the conventional cell.", "The remaining notes are on the crystal's structure and ground state.", "In our tests on oxides, the gap in r²SCAN with a U missed measured ones by 0.5 eV on average, and was about as often too wide as too narrow.", "r²SCAN+U can choose the wrong magnetic order, or give one to a crystal that really has none."], "caution": "The crystal's structure or ground state is in some doubt; see the notes after the results.", "values": {"has_imaginary_modes": false, "highest_frequency_cm-1": 671, "optical_frequencies_at_gamma_cm-1": [139, 147, 172, 172, 175, 178, 185, 195, 212, 224, 241, 268, 278, 285, 303, 328, 343, 349, 375, 381, 386, 407, 431, 431, 447, 457, 460, 478, 479, 499, 505, 556, 558, 561, 588, 592, 595, 630, 642], "highest_longitudinal_frequency_at_gamma_cm-1": 671, "frequencies_at_zone_boundary_cm-1": {"q = (1/2, 1/2, 0)": [79, 87, 117, 133, 148, 163, 180, 188, 193, 210, 220, 228, 243, 251, 269, 271, 294, 302, 337, 338, 354, 359, 364, 401, 412, 417, 425, 437, 462, 470, 484, 514, 526, 530, 550, 559, 572, 575, 596, 614, 641, 662], "q = (0, 0, 1/2)": [82, 85, 122, 132, 149, 161, 180, 195, 198, 203, 212, 217, 224, 250, 261, 282, 293, 299, 304, 356, 360, 365, 377, 380, 404, 413, 445, 449, 467, 480, 481, 493, 536, 538, 542, 558, 572, 580, 600, 614, 634, 658], "q = (1, 0, 1/2)": [88, 91, 117, 129, 138, 153, 178, 185, 200, 206, 230, 231, 240, 262, 278, 279, 285, 289, 311, 312, 361, 376, 376, 379, 407, 418, 428, 449, 459, 476, 490, 504, 532, 543, 545, 556, 563, 578, 605, 612, 627, 656], "q = (1, 0, 0)": [101, 107, 107, 116, 169, 175, 183, 185, 192, 205, 207, 235, 247, 254, 257, 263, 296, 309, 310, 352, 358, 358, 385, 396, 404, 405, 450, 457, 473, 482, 495, 497, 510, 517, 541, 547, 565, 588, 615, 618, 618, 635], "q = (1/2, 1/2, 1/2)": [115, 120, 130, 132, 169, 176, 179, 187, 198, 205, 229, 236, 237, 249, 261, 281, 284, 306, 318, 325, 331, 362, 383, 387, 401, 419, 426, 440, 449, 485, 526, 532, 536, 545, 558, 565, 570, 577, 605, 606, 612, 621]}, "dispersion_cm-1": {"(ζ, 0, 0)": {"ζ = 0": [0, 0, 0, 139, 148, 171, 172, 175, 178, 185, 196, 212, 224, 241, 268, 285, 303, 305, 328, 348, 356, 378, 386, 407, 407, 431, 447, 452, 460, 478, 479, 499, 505, 512, 556, 558, 568, 588, 595, 609, 631, 642], "ζ = 1/2*": [63, 63, 114, 130, 135, 174, 175, 181, 184, 189, 206, 219, 232, 252, 265, 286, 292, 303, 336, 338, 353, 373, 391, 398, 405, 412, 449, 456, 469, 475, 486, 501, 506, 513, 549, 553, 568, 588, 605, 612, 627, 640], "ζ = 1": [101, 107, 107, 116, 169, 175, 183, 185, 192, 205, 207, 235, 247, 254, 257, 263, 296, 309, 310, 352, 358, 358, 385, 396, 404, 405, 450, 457, 473, 482, 495, 497, 510, 517, 541, 547, 565, 588, 615, 618, 618, 635]}, "(0, ζ, 0)": {"ζ = 0": [0, 0, 0, 139, 147, 171, 173, 175, 178, 185, 195, 212, 224, 241, 274, 278, 290, 303, 328, 343, 349, 375, 381, 390, 407, 431, 431, 450, 457, 460, 478, 493, 499, 548, 556, 559, 561, 592, 595, 630, 642, 671], "ζ = 1/2*": [75, 103, 125, 132, 144, 159, 177, 189, 202, 204, 214, 215, 237, 259, 268, 289, 291, 304, 337, 338, 345, 362, 370, 395, 413, 416, 424, 438, 461, 471, 485, 518, 520, 534, 550, 561, 564, 590, 590, 614, 636, 664], "ζ = 1": [101, 107, 107, 116, 169, 175, 183, 185, 192, 205, 207, 235, 247, 254, 257, 263, 296, 309, 310, 352, 358, 358, 385, 396, 404, 405, 450, 457, 473, 482, 495, 497, 510, 517, 541, 547, 565, 588, 615, 618, 618, 635]}, "(0, 0, ζ)": {"ζ = 0": [0, 0, 0, 139, 151, 171, 172, 176, 178, 185, 195, 212, 224, 241, 268, 285, 302, 303, 328, 343, 349, 376, 382, 386, 407, 431, 432, 447, 460, 466, 479, 499, 505, 538, 556, 558, 579, 588, 595, 618, 642, 654], "ζ = 1/4*": [46, 55, 116, 135, 151, 163, 174, 178, 188, 193, 201, 206, 224, 240, 273, 288, 295, 302, 327, 344, 355, 370, 379, 381, 406, 420, 438, 457, 460, 469, 478, 495, 514, 536, 554, 573, 576, 577, 596, 615, 638, 656], "ζ = 1/2": [82, 85, 122, 132, 149, 161, 180, 195, 198, 203, 212, 217, 224, 250, 261, 282, 293, 299, 304, 356, 360, 365, 377, 380, 404, 413, 445, 449, 467, 480, 481, 493, 536, 538, 542, 558, 572, 580, 600, 614, 634, 658]}}, "density_of_states": {"bin_width_cm-1": 40, "percent_of_modes": [0, 1, 4, 7, 11, 8, 7, 6, 7, 7, 7, 6, 6, 8, 7, 6, 2]}, "mean_frequency_cm-1": 361, "mean_frequency_by_element_cm-1": {"Mn": 247, "Cr": 308, "O": 439}, "debye_temperature_of_the_mean_frequency_K": 693, "widest_gap_cm-1": 0, "zero_point_energy_meV_per_atom": 67.2, "vibrational_free_energy_meV_per_atom": {"50 K": 67, "100 K": 66, "200 K": 59, "298 K": 44, "600 K": -37, "1000 K": -199}, "vibrational_entropy_J_per_K_mol_atoms": {"50 K": 0.7, "100 K": 3.5, "200 K": 10.8, "298 K": 17.6, "600 K": 32.7, "1000 K": 44.8}, "isochoric_heat_capacity_J_per_K_mol_atoms": {"50 K": 1.9, "100 K": 6.7, "200 K": 14.8, "298 K": 19.1, "600 K": 23.2, "1000 K": 24.3}, "isochoric_specific_heat_at_298_K_J_per_g_K": 0.587, "mean_on_site_force_constant_N_per_m": {"Mn": 253, "Cr": 344, "O": 200}, "rms_displacement_along_one_axis_at_298_K_Å": {"Mn": 0.072, "Cr": 0.064, "O": 0.077}, "rms_displacement_along_one_axis_at_0_K_Å": {"Mn": 0.04, "Cr": 0.037, "O": 0.054}, "rms_displacement_by_axis_at_298_K_Å": {"Mn": {"a": 0.073, "b": 0.069, "c": 0.071}, "Cr": {"a": 0.061, "b": 0.066, "c": 0.061}, "O": {"a": 0.079, "b": 0.075, "c": 0.075}}}, "structure": {"cell": {"a": 10.77, "b": 5.831, "c": 5.86, "beta": 122.26}, "sites": [["Mn", "2a", 0, 0, 0], ["Mn", "4f", 0.25, 0.25, 0.5], ["Mn", "4i", 0.3718, 0, 0.1162], ["Cr", "2c", 0, 0, 0.5], ["O", "4i", 0.2238, 0, 0.6999], ["O", "4i", 0.2486, 0, 0.2841], ["O", "8j", 0.0056, 0.2236, 0.2495]], "relaxed_in": "r²SCAN+U (U = 1.7 eV on Mn and 1 eV on Cr)", "starting_structure": "a calculated one from the Materials Project"}, "ground_state": {"method": "r²SCAN+U", "program": "dft", "energy_above_hull_meV_per_atom": 12, "magnetic_order": "antiferromagnetic", "kind_of_order_is_decided_in_this_method": false}, "notes_on_the_results": {"notes": ["The zone's boundary is listed only where a wave doubles the cell. The softest mode there has 53% of its kinetic energy on Mn, 30% on O and 18% on Cr.", "The spectrum has no gap wider than 6 cm⁻¹.", "The forces are those of its calculated antiferromagnetic order at 0 K.", "The remaining notes are on the crystal's structure and ground state.", "The magnetic order is undecided, since the lowest states are too close to rank with confidence.", "The gap depends on the order: in r²SCAN+U and on the same k-points, another state, with a net moment of 1.0 μB per formula unit, has a gap that is 0.16 eV narrower."]}, "run_times": {"this_property": ["r²SCAN+U single point, 193 runs (spin-polarised): from 28 s (28 atoms, 96 k-points) to 3.3 min (56 atoms, 48 k-points) on 16 vCPUs, summing to 3.7 h.", "PBEsol+U single point, 2 runs (28 atoms, 36 k-points, spin-polarised): 24 to 45 s each on 4 vCPUs (AMD EPYC).", "PBEsol+U single point (28 atoms, 140 k-points, spin-polarised): 31 s on 16 vCPUs (AMD EPYC).", "PBEsol+U search for the lowest filling of the orbitals (28 atoms, 8 k-points, spin-polarised, light settings): 13 s on 4 vCPUs (AMD EPYC).", "PBEsol+U relaxation (28 atoms, 36 k-points, spin-polarised, 5 steps): 21 s on 16 vCPUs (AMD EPYC).", "PBEsol+U single point with band energies, 3 runs (28 atoms, 140 k-points, spin-polarised): from 30 s (bands at 10 k-points) to 50 s (bands at 77 k-points) on 16 vCPUs (AMD EPYC), summing to 2.1 min.", "PBEsol+U DFPT permittivity and Born charges with their ground state (28 atoms, 72 k-points, further k-points of its own for the field's response, spin-polarised): 1.7 min on 16 vCPUs (AMD EPYC).", "phonopy, phonon spectrum and thermal properties from given force constants (14 atoms): 8 s on 4 vCPUs (AMD EPYC).", "phonopy, phonon density of states from given force constants (14 atoms): 5 s on 4 vCPUs (AMD EPYC).", "phonopy, phonon dispersion from given force constants (14 atoms): 2 s on 4 vCPUs (AMD EPYC).", "Together these used 60 vCPU-hours."]}}